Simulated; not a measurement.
{"formula": "LaMgAu2Ga", "space_group": "I-4m2", "property": "Mössbauer parameters", "of": {"nucleus": "197Au"}, "method": {"name": "r²SCAN", "program": "dft", "known_error": "Those of linear gold(I) were 11 to 38% too small, and those of square-planar gold(III) up to 1.9 mm/s off, most of all where the measured one is near zero."}, "notes": ["Spin–orbit coupling is left out, which can move the gradients at and beside Au. In our tests it moved some heavy elements' by next to nothing, and Bi's in Bi₂Se₃ by over half.", "Where the asymmetry is near 1, the signs and Vzz's axis say little.", "The line was fitted to shifts from −1.47 to +2.45 mm/s, so one outside that range may be further off."], "values": {"sites": {"Au": {"isomer_shift_mm_per_s": null, "quadrupole_splitting_mm_per_s": 1.62, "Vzz_1e21_V_per_m2": 13.2, "asymmetry": 0.99}}}, "structure": {"cell": {"a": 4.226, "c": 12.279}, "sites": [["La", "2a", 0, 0, 0], ["Mg", "2c", 0, 0.5, 0.25], ["Au", "4e", 0, 0, 0.3861], ["Ga", "2d", 0, 0.5, 0.75]], "relaxed_in": "r²SCAN", "starting_structure": "a calculated one from the Alexandria database"}, "ground_state": {"method": "r²SCAN", "program": "dft", "energy_above_hull_meV_per_atom": 63, "magnetic_order": "none"}, "notes_on_the_results": {"notes": ["The parameters are for atoms at rest. Velocities are for the γ ray of 77.3 keV. The splitting has the sign of eQVzz, for the ground level's tabulated quadrupole moment Q of +547 mb (Stone, IAEA, INDC(NDS)-0833, 2021).", "At Au the isomer shift comes out as +5.33 mm/s.", "At Au the asymmetry is so near 1 that the quadrupole splitting and Vzz have no sign.", "By Löwdin's projections in the DFT code, Au's d orbitals hold 9.63 electrons, and dxy + dx²−y² − (dxz + dyz)/2 − dz² is −0.02, with z along the axis of Vzz. These counts move charge from anions to cations, so they compare only between sites with like neighbours, and to about 0.03 electron. A positive imbalance makes Vzz more positive, but uneven p orbitals, which aren't counted, often outweigh it.", "The isomer shift is against a source in Pt, from the density at the nucleus by a straight line that is fitted to the measured shifts of 12 sites. It misses those by nearly a fifth of their range, so the shift isn't given as a value."]}, "run_times": {"this_property": ["r²SCAN single point with electric field gradients (5 atoms, 4,000 k-points): 2.6 min on 4 vCPUs (Intel Xeon).", "r²SCAN single point with electric field gradients on a coarser k-mesh as a check (5 atoms, 1,728 k-points): 25 s on 4 vCPUs (Intel Xeon).", "r²SCAN single point (5 atoms, 800 k-points): 25 s on 4 vCPUs (Intel Xeon).", "Together these used 14 vCPU-minutes."]}}